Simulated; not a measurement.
{"formula": "Ra2SrS3", "space_group": "P-3m1", "property": "electric field gradients and quadrupole couplings", "method": {"name": "r²SCAN+rVV10", "program": "dft", "known_error": "In our tests on 74 crystals, 83 quadrupole couplings of various elements lay typically 10% from the measured ones, and within 25% four times in five, though small ones can be far off."}, "notes": ["The gradients are for atoms at rest. Vzz is the tensor's principal value of largest size. A coupling is the size of eQVzz/h, for the isotope's tabulated quadrupole moment Q (Stone, IAEA, INDC(NDS)-0833, 2021). A site's number counts its element's sites in the structure's order.", "We haven't compared a gradient at Ra with measurement, so the known error doesn't cover it.", "The values leave out spin–orbit coupling.", "The remaining notes are on the crystal's structure and ground state.", "Nearly all the compounds of Ra from which the hull is built are copies of like elements' compounds, so a missing competing phase is likelier than usual.", "The gap in r²SCAN+rVV10 is typically 20 to 30% too narrow, by our tests."], "values": {"sites": {"Ra": {"Vzz_1e21_V_per_m2": -7.69, "asymmetry": 0.0}, "Sr": {"Vzz_1e21_V_per_m2": 2.18, "asymmetry": 0.0, "isotope": "87Sr", "quadrupole_coupling_size_MHz": 16.1, "highest_NQR_line_MHz": 2.68}, "S1": {"Vzz_1e21_V_per_m2": 0.56, "asymmetry": 0.0, "Vzz_axis": "along c", "isotope": "33S", "quadrupole_coupling_size_MHz": 0.944, "highest_NQR_line_MHz": 0.472}, "S2": {"Vzz_1e21_V_per_m2": -0.42, "asymmetry": 0.0, "Vzz_axis": "along c", "isotope": "33S", "quadrupole_coupling_size_MHz": 0.703, "highest_NQR_line_MHz": 0.352}}}, "structure": {"cell": {"a": 4.511, "c": 11.139}, "sites": [["Ra", "2d", "1/3", "2/3", 0.3241], ["Sr", "1a", 0, 0, 0], ["S", "1b", 0, 0, 0.5], ["S", "2d", "1/3", "2/3", 0.8519]], "relaxed_in": "r²SCAN+rVV10", "starting_structure": "a guess, made by putting other elements into another crystal's structure, with its cell estimated from like compounds, by learned potentials and a fit to DFT's volumes"}, "ground_state": {"method": "r²SCAN+rVV10", "program": "dft", "energy_above_hull_meV_per_atom": 26, "magnetic_order": "none"}, "notes_on_the_results": {"notes": ["By Löwdin's projections, S1's p orbital along the axis of Vzz holds 1.60 electrons, and the two across it 1.61 each on average; S2's p orbital along the axis of Vzz holds 1.62 electrons, and the two across it 1.61 each on average. These counts move charge from anions to cations, so they compare only between sites with like neighbours, and to about 0.03 electron. In our tests an imbalance of under 0.2 electron followed the gradient poorly."]}, "run_times": {"this_property": ["r²SCAN+rVV10 single point with electric field gradients (6 atoms, 243 k-points): 20 s on 4 vCPUs (Intel Xeon).", "r²SCAN+rVV10 single point (6 atoms, 243 k-points): 23 s on 4 vCPUs (Intel Xeon).", "Together these used 2.9 vCPU-minutes."]}}